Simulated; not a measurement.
{"formula": "Yb2Ti2O7", "space_group": "Fd-3m", "property": "the elastic constants, and the bulk, shear and Young's moduli", "method": {"name": "small strains, starting from the crystal as relaxed in revPBE", "program": "our DFT code", "run_in": "revPBE", "as_run": ["Our DFT code strained the relaxed crystal, in revPBE."], "in_general": "The cell is strained slightly along each independent direction, its atoms are relaxed, and the elastic constants are read from the stresses, in the ground state's own method and magnetic order. The moduli are Hill's means for a dense polycrystal at 0 K. They say how a perfect crystal gives at first, and nothing of when it yields or breaks. Our DFT code, VASP or ABINIT gives the forces and stresses, and our own scripts fit the constants to them. Outside our DFT code they also relax the atoms, and they correct VASP's stress for its cutoff.", "caveats": ["The ground state's runs didn't search the filling of the open d or f shell, so a state of lower energy, perhaps with a gap, may have been missed."]}, "notes": ["Our DFT code strained the relaxed crystal, in revPBE."], "structure": {"origin_choice": 2, "cell": {"a": 10.187}, "sites": [["Yb", "16c", 0, 0, 0], ["Ti", "16d", 0.5, 0.5, 0.5], ["O", "8a", 0.125, 0.125, 0.125], ["O", "48f", 0.4207, 0.125, 0.125]], "relaxed_in": "revPBE", "starting_structure": "a measured one from the Crystallography Open Database"}, "values": {"bulk_modulus_in_GPa": 162, "shear_modulus_in_GPa": 87, "Young's_modulus_in_GPa": 222}, "notes_on_the_results": {"notes": ["Elastic constants in GPa (atoms relaxed under strains of about 2%): C₁₁ = 294, C₁₂ = 95.7, C₄₄ = 80.2.", "A polycrystal, by Hill's mean: bulk modulus 162 GPa, shear modulus 87.4 GPa, Young's modulus 222 GPa, Poisson's ratio 0.27."]}, "run_times": {"this_calculation": ["Our DFT code, revPBE relaxation in a fixed cell for the elastic constants, 3 runs (22 atoms, 10×10×10 k-mesh, spin-polarised): from 40 s (1 step) to 7.6 min (5 steps) on 16 vCPUs (AMD EPYC), summing to 14 min."]}}